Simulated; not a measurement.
{"formula": "K3Nb3O6(BO3)2", "space_group": "P-62m", "property": "band gap under pressure", "method": {"name": "r²SCAN, from cells of slightly less and more volume with the shape and atoms relaxed, at 0 K", "program": "dft", "known_error": "In our tests of r²SCAN on nine mostly stiff crystals without moments, the gap's dE/d ln V was on average 1.0 eV from the measured one and its dE/dP 7 meV per GPa, though a soft crystal's error per GPa can be many times that."}, "notes": ["The remaining notes are on the crystal's structure and ground state.", "A measured crystal that otherwise matches it is reported with a distortion to a lower symmetry, which the calculated one lacks.", "The gap in r²SCAN is typically 20 to 30% too narrow, by our tests."], "caution": "Some of these results are doubtful; see the notes after them.", "structure": {"cell": {"a": 8.826, "c": 3.9}, "sites": [["K", "3f", 0.4048, 0, 0], ["Nb", "3g", 0.7539, 0, 0.5], ["B", "2d", "1/3", "2/3", 0.5], ["O", "3f", 0.736, 0, 0], ["O", "3g", 0.1786, 0, 0.5], ["O", "6k", 0.1891, 0.6861, 0.5]], "relaxed_in": "r²SCAN", "starting_structure": "a calculated one from the Materials Project"}, "values": {"gap_slope_with_pressure_meV_per_GPa": 20.5, "gap_slope_with_log_volume_eV": -3.21, "least_direct_gap_slope_with_log_volume_eV": null, "hydrostatic_bulk_modulus_GPa": 157}, "ground_state": {"method": "r²SCAN", "program": "dft", "energy_above_hull_meV_per_atom": 0, "band_gap_eV": 2.55, "magnetic_order": "none"}, "notes_on_the_results": {"notes": ["With 2% less and more volume (steps of 0.02 in ln V), and the shape and atoms relaxed, the pressure changes by +3.25 and −3.02 GPa, which is a bulk modulus of 157 GPa. Each 1% of volume changes a by 0.31% and c by 0.38%.", "The r²SCAN gap changes by +64 meV when squeezed and by −65 meV when stretched, so dE/d ln V is −3.21 eV and dE/dP is 20.5 meV per GPa.", "The least direct gap changes by +56 meV when squeezed and by −65 meV when stretched. Those make no single slope. The squeezed side alone gives a dE/d ln V of −2.78 eV and the stretched side −3.24, and neither counts as a result.", "Its elastic constants didn't settle whether the structure is mechanically stable, and these results are for it with its symmetry kept."]}, "run_times": {"this_property": ["r²SCAN relaxation in a fixed cell, 5 runs (20 atoms, 250 k-points): from 13 s (2 steps) to 25 s (5 steps) on 16 vCPUs (AMD EPYC), summing to 93 s.", "r²SCAN single point with band energies, 3 runs (20 atoms, 54 k-points, bands at 28 k-points): 20 to 22 s each on 4 vCPUs (AMD EPYC), summing to 64 s.", "Together these used 29 vCPU-minutes."]}}